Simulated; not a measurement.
{"formula": "Pd8Si2Te", "space_group": "C2/m", "property": "relaxed structure and formation energy", "method": {"name": "r²SCAN", "program": "dft", "known_error": "On alloys and other crystals with few anions or none in our tests, it missed measured formation enthalpies by 0.05 eV per atom and volumes by 1.5% on average. Its competing phases and elements may have used any of our builds. Put on one zero, their energies agreed within 0.13 meV per atom in nine of ten, but about one magnetic run in fifty ended in another state."}, "notes": ["A learned potential took the relaxation's first steps, and DFT finished it. No distortion of lower symmetry was looked for, except any that an order of spins or orbitals brings, so the crystal may be unstable against one.", "The values with spin–orbit coupling rest on a further run, with no atom moved. All the others leave it out.", "The hull is built from a list of measured and predicted phases of these elements, in the same method. Most of those were relaxed by a learned potential and then loosely by DFT, which in a few left the potential's cell as it was.", "In our tests the cohesive energies of 22 transition metals missed by 0.4 eV per atom on average, and a compound carries its elements' errors in proportion.", "The states at the Fermi level are averaged over about 0.1 eV.", "A label such as Pd1 counts that element's sites, in the structure's order.", "Our list of phases has no other structure of this formula, so none was compared."], "values": {"formation_energy_eV_per_atom": -0.519, "energy_above_hull_meV_per_atom": 16, "cohesive_energy_eV_per_atom": 4.56, "band_gap_eV": 0.0, "states_at_fermi_level_per_eV_per_atom": 0.33, "unenhanced_sommerfeld_coefficient_mJ_per_K2_per_mol_of_atoms": 0.78, "density_g_per_cm3": 10.09, "volume_Å3_per_atom": 15.48, "magnetic_order": "none", "formation_energy_with_spin_orbit_eV_per_atom": -0.513, "band_gap_with_spin_orbit_eV": 0.0, "states_at_fermi_level_with_spin_orbit_per_eV_per_atom": 0.33, "dimensions_of_bonding": 3, "is_polar": false, "nearest_neighbours_Å": {"Pd–Si": 2.38, "Pd–Te": 2.7}, "neighbours": {"Pd1": "2 Si at 2.51 Å (102° apart), 1 Te at 2.77 Å and 9 Pd at 2.79 to 3.01 Å", "Pd2": "3 Si (1 at 2.41 and 2 at 2.60 Å), 1 Te at 2.77 Å and 8 Pd at 2.82 to 2.89 Å", "Pd3": "3 Si (1 at 2.40 and 2 at 2.55 Å) and 8 Pd at 2.85 to 2.94 Å", "Pd4": "1 Si at 2.38 Å, 2 Te at 2.70 Å and 7 Pd at 2.79 to 2.90 Å", "Si": "9 Pd at 2.38 to 2.60 Å", "Te": "8 Pd (4 at 2.70 and 4 at 2.77 Å) [distorted TePd₈ cube]"}, "shortest_distances_of_other_pairs_Å": {"Si–Si": 3.9}, "lowest_mixture_of_other_formulas": [{"formula": "Pd3Si", "space_group": "Pnma", "share_of_atoms": 0.727, "formation_energy_eV_per_atom": -0.608, "structure_is_from": "the Materials Project"}, {"formula": "Pd3Te2", "space_group": "R32", "share_of_atoms": 0.195, "formation_energy_eV_per_atom": -0.398, "structure_is_from": "OQMD"}, {"formula": "Pd5Te", "space_group": "C2/m", "share_of_atoms": 0.078, "formation_energy_eV_per_atom": -0.208, "structure_is_by_analogy": true}], "energy_above_that_mixture_meV_per_atom": 16}, "structure": {"cell": {"a": 15.013, "b": 3.898, "c": 6.204, "beta": 110.23}, "sites": [["Pd", "4i", 0.0953, 0, 0.4707], ["Pd", "4i", 0.1775, 0, 0.9564], ["Pd", "4i", 0.2966, 0, 0.682], ["Pd", "4i", 0.4607, 0, 0.2541], ["Si", "4i", 0.3114, 0, 0.3096], ["Te", "2a", 0, 0, 0]], "relaxed_in": "r²SCAN", "before_relaxation": {"source": "a calculated one from the Alexandria database", "space_group": "C2/m", "cell": {"a": 14.997, "b": 3.963, "c": 6.253, "beta": 110.44}, "sites": [["Pd", "4i", 0.0956, 0, 0.4727], ["Pd", "4i", 0.1775, 0, 0.9568], ["Pd", "4i", 0.2991, 0, 0.6853], ["Pd", "4i", 0.4615, 0, 0.253], ["Si", "4i", 0.3112, 0, 0.3111], ["Te", "2a", 0, 0, 0]]}}, "notes_on_the_results": {"notes": ["The formation energy is relative to fcc Pd (ferromagnetic in r²SCAN, unlike the real metal; the moments lower that metal by about 10 meV per Pd atom), diamond Si and trigonal Te.", "No lower state came from starting with parallel spins."]}, "run_times": {"relaxation_and_ground_state": ["The learned potential PET-MAD, first guess at the structure, which DFT may not use (11 atoms): 21 s on 4 vCPUs (AMD EPYC).", "r²SCAN single point, 2 runs (11 atoms): 15 s (200 k-points, light settings) and 16 s (60 k-points, spin-polarised) on 4 vCPUs (AMD EPYC).", "r²SCAN single point, 3 runs (11 atoms): from 9 s (200 k-points, spin-polarised, light settings) to 16 s (560 k-points) on 16 vCPUs (AMD EPYC), summing to 35 s.", "r²SCAN relaxation, 2 runs (11 atoms): 15 s (240 k-points, 6 steps) and 19 s (560 k-points, 4 steps) on 16 vCPUs (AMD EPYC).", "r²SCAN single point with band energies (11 atoms, 288 k-points, bands at 372 k-points): 22 s on 16 vCPUs (AMD EPYC).", "r²SCAN single point with density of states (11 atoms, 135 k-points, 1,080-point k-mesh for the density of states): 12 s on 16 vCPUs (AMD EPYC).", "r²SCAN+SOC single point with density of states (11 atoms, 135 k-points, 1,080-point k-mesh for the density of states): 44 s on 16 vCPUs (AMD EPYC).", "Together these used 43 vCPU-minutes."]}}